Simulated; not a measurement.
{"formula": "LaOTeS2", "space_group": "P4/nmm", "property": "Bader charges", "method": {"name": "r²SCAN, with Bader's analysis of the density", "program": "our DFT code", "known_error": "In our tests on over 100 crystals, our DFT code's and VASP's mean charges of an element differed by 0.01 e in the median, and by about 0.3 e at most, in perchlorates, where our DFT code's match a calculation with all the electrons."}, "notes": ["Sites are numbered by element in the order of the structure's list, and are given only where an element's atoms differ by 0.05 e or more.", "A Bader charge is not an oxidation state: in a salt it's usually smaller, and in an alloy it also counts how the atoms share the space.", "Our own script averages the atoms' charges, and gives any maximum of the density on a bond between two like atoms of a non-metal or metalloid to those atoms.", "Electrons between the atoms, as in an electride, count as an atom's unless the density has a maximum there.", "The values leave out spin–orbit coupling."], "structure": {"origin_choice": 2, "cell": {"a": 4.046, "c": 13.378}, "sites": [["La", "2c", 0.25, 0.25, 0.0941], ["O", "2a", 0.75, 0.25, 0], ["Te", "2c", 0.25, 0.25, 0.6247], ["S", "2c", 0.25, 0.25, 0.3841], ["S", "2c", 0.25, 0.25, 0.8029]], "relaxed_in": "r²SCAN", "starting_structure": "a calculated one from the Alexandria database"}, "values": {"mean_charges_e": {"La": 2.08, "O": -1.33, "Te": 0.87, "S": -0.81}, "charges_of_unlike_sites_e": {"S1": -0.64, "S2": -0.98}, "mean_basin_volumes_Å3": {"La": 19.2, "O": 12.7, "Te": 24.6, "S": 26.5}}, "ground_state": {"method": "r²SCAN", "program": "our DFT code", "energy_above_hull_meV_per_atom": 30, "magnetic_order": "none"}, "run_times": {"this_property": ["Our DFT code, r²SCAN single point with Bader charges (10 atoms, 392 k-points): 21 s on 4 vCPUs (AMD EPYC)."]}}